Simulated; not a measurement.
{"formula": "Tl2TeOF4", "space_group": "Cmcm", "property": "orbital make-up of the electronic states", "method": {"name": "r²SCAN+rVV10, with Löwdin's projections of the states", "program": "our DFT code", "known_error": "In our tests on 61 crystals, our DFT code and VASP agreed within 0.05 eV on a centre and 1 point on a share nine times in ten, but another choice of orbitals often changes a share by 10 to 60% of itself, and typically moves a centre by 0.1 eV, or by 0.3 for an early metal's d and 0.7 for a metal's p."}, "notes": ["Our DFT code projects the states on free atoms' orbitals, made orthogonal by Löwdin's method, and our own script averages over energy, so counts and shares are approximate.", "A shell's centre is the mean energy of the middle 80% of its filled states, over all its element's atoms, and its marks are the means around their 10% and 90% points. Its count includes its share of the bonds, so a formally empty shell has one too.", "What a shell has below the lowest energy that is counted, as in the 2s bands of N, O and F, is left out, so its count can be short.", "Energies are from the valence-band top, and states are counted down to −12 eV, or −17 for Tl 6s and Te 5s. A shell may have gaps between its marks, so its centre is a mean and needn't be a level. Weight in a distant band can pull a mark far out, and the centre too.", "The shares of the highest filled and the lowest empty state are means over any states that are degenerate with them. Those within 0.3 eV can differ, since a flatter band nearby can outweigh that state.", "The rest of the states lies in shells that aren't named, such as most elements' outer s, or in no orbital, as between the atoms.", "These states are calculated without spin–orbit coupling, which would split Te 5p and Tl 6p.", "The remaining notes are on the crystal's structure and ground state.", "The gap of a halide in r²SCAN+rVV10 is typically 25 to 35% too narrow, by our tests.", "With spin–orbit coupling a gap in r²SCAN+rVV10 is usually too narrow, so it needn't be nearer the real one than the gap without."], "values": {"filled_shells": {"Tl 6s": {"electrons_per_atom": 1.9, "centre_eV": -2.2, "lower_mark_eV": -5.0, "upper_mark_eV": -0.4}, "Tl 6p": {"electrons_per_atom": 0.5, "centre_eV": -3.22, "lower_mark_eV": -5.4, "upper_mark_eV": -0.8}, "Te 5s": {"electrons_per_atom": 1.4, "centre_eV": -7.8, "lower_mark_eV": -10.0, "upper_mark_eV": -0.7}, "Te 5p": {"electrons_per_atom": 1.7, "centre_eV": -4.34, "lower_mark_eV": -6.3, "upper_mark_eV": -0.6}, "O 2p": {"electrons_per_atom": 4.9, "centre_eV": -1.49, "lower_mark_eV": -4.9, "upper_mark_eV": -0.4}, "F 2p": {"electrons_per_atom": 5.6, "centre_eV": -3.6, "lower_mark_eV": -5.8, "upper_mark_eV": -1.8}}, "shares_within_0.3_eV_of_the_valence_band_top_percent": {"Tl 6s": 36, "F 2p": 25, "O 2p": 23, "Te 5p": 7, "Te 5s": 4, "Tl 6p": 2, "the rest": 2}, "shares_within_0.3_eV_of_the_conduction_band_bottom_percent": {"Tl 6p": 54, "Te 5p": 26, "F 2p": 5, "O 2p": 4, "Tl 6s": 1, "the rest": 9}, "shares_of_the_highest_filled_state_percent": {"Tl 6s": 42, "F 2p": 34, "Te 5p": 10, "Te 5s": 6, "O 2p": 3, "Tl 6p": 2, "the rest": 2}, "shares_of_the_lowest_empty_state_percent": {"Tl 6p": 59, "Te 5p": 27, "F 2p": 5, "O 2p": 1, "the rest": 9}}, "structure": {"cell": {"a": 6.732, "b": 13.247, "c": 6.534}, "sites": [["Tl", "4c", 0, 0.0685, 0.25], ["Tl", "4c", 0, 0.7513, 0.25], ["Te", "4c", 0, 0.3934, 0.25], ["O", "4c", 0, 0.2567, 0.25], ["F", "16h", 0.2158, 0.3858, 0.025]], "relaxed_in": "r²SCAN+rVV10", "starting_structure": "a calculated one, made by putting other elements into a structure from the Materials Project or the Crystallography Open Database and relaxing it with the learned potential PET-OMat"}, "ground_state": {"method": "r²SCAN+rVV10", "program": "our DFT code", "energy_above_hull_meV_per_atom": 12, "magnetic_order": "none"}, "run_times": {"this_property": ["Our DFT code, r²SCAN+rVV10 single point with density of states (16 atoms, 4×4×4 k-mesh, 9×9×9 k-mesh for the density of states): 38 s on 16 vCPUs (Intel Xeon)."]}}